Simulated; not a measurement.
{"formula": "Y2ScRu", "space_group": "Pnma", "property": "Bader charges", "method": {"name": "r²SCAN, with Bader's analysis of the density", "program": "our DFT code", "known_error": "In our tests on over 100 crystals, our DFT code's and VASP's mean charges of an element differed by 0.01 e in the median, and by about 0.3 e at most, in perchlorates, where our DFT code's match a calculation with all the electrons."}, "notes": ["A Bader charge is not an oxidation state: in a salt it's usually smaller, and in an alloy it also counts how the atoms share the space.", "Our own script averages the atoms' charges, and gives any maximum of the density on a bond between two like atoms of a non-metal or metalloid to those atoms.", "Electrons between the atoms, as in an electride, count as an atom's unless the density has a maximum there."], "structure": {"cell": {"a": 7.099, "b": 9.05, "c": 6.243}, "sites": [["Y", "8d", 0.1786, 0.0636, 0.1755], ["Sc", "4c", 0.0493, 0.25, 0.6372], ["Ru", "4c", 0.3838, 0.25, 0.4911]], "relaxed_in": "r²SCAN", "starting_structure": "a calculated one from the Alexandria database"}, "values": {"mean_charges_e": {"Y": 1.16, "Sc": 0.87, "Ru": -3.2}, "mean_basin_volumes_Å3": {"Y": 20.7, "Sc": 18.8, "Ru": 40.0}}, "ground_state": {"method": "r²SCAN", "program": "our DFT code", "energy_above_hull_meV_per_atom": 21, "magnetic_order": "none"}, "run_times": {"this_property": ["Our DFT code, r²SCAN single point with Bader charges (16 atoms, 240 k-points): 21 s on 16 vCPUs (AMD EPYC)."]}}